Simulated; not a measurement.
{"formula": "Ag3PdF6", "space_group": "Fmmm", "property": "magnetic ground state among collinear orders", "method": {"name": "r²SCAN", "program": "dft", "known_error": "On insulators without a U in our tests, it told rightly whether a magnet has a net moment or is an antiferromagnet in 124 of 135, missed measured ordered moments by 0.4 μB on average, and gave an order to 9 of 22 that really have none. Its competing phases and elements may have used any of our builds. Put on one zero, their energies agreed within 0.13 meV per atom in nine of ten, but about one magnetic run in fifty ended in another state."}, "notes": ["The moments are spins alone, and a site's is that within a sphere whose radius is about 0.4 of its atom's shortest bond.", "A label such as Ag1 counts that element's sites, in the structure's order."], "caution": "Some of these results are doubtful; see the notes after them.", "structure": {"cell": {"a": 6.893, "b": 8.18, "c": 10.862}, "sites": [["Ag", "4a", 0, 0, 0], ["Ag", "8f", 0.25, 0.25, 0.25], ["Pd", "4b", 0, 0, 0.5], ["F", "8h", 0, 0.263, 0], ["F", "16n", 0.2181, 0, 0.3655]], "relaxed_in": "r²SCAN", "starting_structure": "a calculated one from the Alexandria database"}, "values": {"magnetic_order": "antiferromagnetic", "kind_of_order_is_decided_in_this_method": true, "net_moment_μB_per_formula_unit": 0.0, "site_moments_μB": {"Ag1": [0.06, -0.06], "Pd": [0.69, -0.69], "F2": [0.07, -0.07]}, "list_of_orders": [{"order": "the ground state's order (spins opposed in all of the Pd–Pd pairs at 5.35 Å, all at 6.43 Å and none at 6.80 Å)", "energy_meV_per_magnetic_atom": -2.3}, {"order": "spins opposed in half of the Pd–Pd pairs at 5.35 Å, half at 6.43 Å and all at 6.80 Å", "energy_meV_per_magnetic_atom": -2.3}, {"order": "spins opposed in half of the Pd–Pd pairs at 5.35 Å, half at 6.43 Å and none at 6.80 Å", "energy_meV_per_magnetic_atom": -2.2}, {"order": "spins opposed in half of the Pd–Pd pairs at 5.35 Å, half at 6.43 Å and half at 6.80 Å", "energy_meV_per_magnetic_atom": -1.6}, {"order": "parallel spins", "energy_meV_per_magnetic_atom": 0}]}, "ground_state": {"method": "r²SCAN", "program": "dft", "energy_above_hull_meV_per_atom": 66}, "notes_on_the_results": {"notes": ["By their coarse meshes of k-points, the list's energies can be several meV off.", "Another structure of this formula, one from Alexandria in space group P2_1/c, lies 59 meV per atom below the crystal.", "Spins are opposed in all of the Pd–Pd pairs at 5.35 Å and in all at 6.43 Å. The spins form alternating (100) layers, 3.4 Å apart.", "This is the lowest state found from eight collinear starts. The list's distances and energies, per Pd, are from rougher runs with fewer k-points, on the structure relaxed from parallel spins. With the full k-points, and relaxed only where that promised a gain, this state lies 1.9 meV per Pd below parallel spins. Relaxing this order promised next to no gain, so its structure is the one to which the parallel start relaxed. The list leaves out further states, from −1.3 up.", "Without a U, the gap in r²SCAN of a compound with moments on an open d shell can be several times too narrow."]}}